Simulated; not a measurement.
{"material": "amorphous Zr₆₆.₇Fe₃₃.₃", "nominal_atomic_percent": {"Fe": 33.3, "Zr": 66.7}, "how_its_cells_were_made": "The learned potential PET-OMat-S 1.0 cooled 6 melts of about 99 atoms (starting temperature 1600 to 1900 K) at 13 to 15 K/ps, with its pressure corrected to DFT's, to 45% of their starting temperature, and then to 300 K in a few ps. VASP, in r²SCAN at one k-point, with collinear spin from a ferromagnetic start, then relaxed each glass's atoms and volume at 0 K. So fast a quench leaves more disorder than a real glass has, and the composition may really crystallise or unmix.", "cell": "Number 6 of 6. One cell's values scatter about the glass's.", "atoms_in_the_cell": {"Fe": 33, "Zr": 67}, "structure": {"method": "A learned potential's quench, relaxed in r²SCAN by VASP.", "cubic_cell_side_angstrom": 12.439, "positions_angstrom": {"Fe": [[7.03, 2.99, 11.2], [0.35, 7.39, 4.6], [11.0, 9.09, 0.62], [4.56, 2.51, 12.08], [3.6, 12.26, 8.42], [2.17, 10.95, 11.91], [7.21, 0.12, 10.53], [9.36, 8.69, 8.58], [9.58, 11.42, 4.5], [11.23, 12.25, 1.31], [11.55, 9.48, 4.43], [6.7, 5.03, 6.21], [1.72, 0.65, 5.07], [3.88, 0.36, 0.59], [0.29, 6.21, 10.26], [10.18, 10.37, 2.49], [4.27, 2.27, 2.04], [7.34, 10.25, 9.92], [12.19, 1.17, 12.05], [6.35, 1.67, 3.28], [7.87, 11.01, 2.46], [9.35, 5.72, 4.71], [2.1, 5.72, 11.73], [2.74, 3.93, 10.25], [5.48, 6.59, 8.62], [10.25, 2.81, 4.41], [5.69, 11.87, 2.19], [11.26, 3.52, 8.47], [4.71, 6.37, 3.52], [9.62, 3.86, 10.22], [7.9, 3.5, 4.21], [6.3, 9.41, 5.87], [2.9, 7.3, 0.89]], "Zr": [[8.98, 1.17, 2.76], [10.74, 7.52, 6.28], [1.35, 12.15, 7.39], [2.1, 0.86, 10.6], [8.22, 10.42, 7.09], [1.6, 10.53, 4.49], [7.65, 7.25, 7.11], [2.29, 5.29, 5.34], [10.96, 6.11, 12.28], [4.99, 3.89, 4.42], [8.11, 5.34, 12.03], [0.69, 5.77, 1.74], [9.6, 11.42, 9.39], [3.44, 10.11, 1.36], [0.41, 9.6, 1.99], [12.28, 2.36, 6.19], [7.06, 7.57, 10.46], [2.08, 2.97, 0.34], [9.74, 8.72, 11.14], [4.95, 2.17, 9.55], [8.4, 8.2, 1.39], [9.13, 11.46, 0.04], [9.6, 2.15, 12.05], [1.86, 2.71, 3.65], [5.58, 9.28, 3.46], [9.39, 4.14, 6.73], [12.03, 8.55, 8.95], [1.41, 0.18, 1.53], [3.99, 10.66, 6.19], [8.63, 9.06, 4.43], [0.35, 5.52, 7.67], [1.82, 2.8, 8.23], [9.52, 0.89, 6.33], [11.79, 4.87, 4.48], [11.51, 1.17, 9.2], [12.34, 3.67, 10.86], [4.7, 7.21, 5.99], [4.71, 11.56, 10.75], [11.8, 2.7, 1.85], [6.43, 3.88, 1.59], [6.8, 11.93, 4.81], [6.14, 12.23, 8.01], [2.34, 10.04, 9.38], [10.72, 7.37, 2.89], [7.16, 4.65, 9.0], [8.42, 1.92, 9.04], [7.17, 6.33, 3.77], [11.24, 10.67, 6.65], [5.23, 9.15, 8.45], [1.02, 8.28, 11.78], [6.43, 10.12, 0.17], [2.8, 6.74, 9.11], [4.16, 8.4, 11.21], [1.51, 8.43, 6.65], [3.81, 0.13, 3.6], [4.84, 5.13, 11.24], [10.03, 6.13, 9.29], [6.63, 0.99, 0.45], [3.84, 1.48, 6.31], [9.45, 4.46, 2.23], [12.11, 11.03, 11.32], [2.61, 7.79, 3.49], [3.48, 4.93, 1.95], [4.34, 4.47, 7.63], [11.84, 0.16, 3.98], [5.63, 7.16, 1.08], [6.79, 2.38, 6.37]]}}, "density": {"method": "The volume that VASP's r²SCAN gave after the learned potential's quench.", "known_error": "Against 31 measured amorphous metals it was 3% high on average, and its root-mean-square error in a change was 9%.", "g_per_cm3": 6.86}}